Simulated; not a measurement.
{"material": "Mg(0001) on TiB(101) (FeB structure)", "family": "metal films on borides", "design": {"metal": "Mg(0001)", "substrate": "TiB(101)"}, "interface": "Mg(0001) on TiB(101) (FeB structure)", "metal_structure": "hcp", "model": "A clean film on a clean face, at 0 K. It is strained to a common cell with at least six of its atoms to a layer, and never to a smaller one or a multiple of that, even where the two lattices match, so it usually meets the face at many different sites. The work of adhesion is the work to part them, or twice the metal's surface energy if that is less. The contact angle follows from it by the Young–Dupré equation.", "method": "r²SCAN+rVV10 with PAW at 450 eV, in the DFT code. The learned potential PET-MAD searched for the face's reconstruction and the film's placing, and DFT relaxed the lowest that it found, with the ceramic's lower half held and the film's outer layers rigid. There is no dipole correction. Each material's crystal and surface energy, and an insulator's band edges, were calculated once beforehand, and aren't among this design's timed runs.", "check_against_measurements": {"summary": "The work of adhesion was compared with published wetting, mostly read at second hand (Samsonov 1973, Passerone 2006 and 2007, and others). Nearly all is of liquid drops, whose works were divided by 0.78, the median ratio of the liquids' measured tensions to the calculated surface energies. On 18 pairs, changes were 1.21 J/m² off, against 1.36 for predicting none. All 18 were calculated to wet fully, though 13 were measured at over 90°, perhaps on oxidised faces. Each value is then twice the metal's surface energy, whatever the substrate. With one disputed pair, Cu on TiB₂, the method is no better than predicting no change. The height is unchecked. Those pairs are all on TiB₂, ZrB₂ and HfB₂, so the other borides are unchecked, as are films of Sb, Bi and compounds.", "properties": {"work of adhesion": {"bar": "missed, with an error in a change of 1.21 J/m² where at most 0.45 was allowed, and 55% of signs right where 80% were needed", "least_change_taken_as_resolved": "1.3 J/m²"}}}, "caution": "Some of these results are doubtful; see the notes after them.", "work_of_adhesion_J_per_m2": 1.33, "work_to_part_J_per_m2": 2.5, "work_to_part_before_sides_relax_J_per_m2": 3.26, "work_to_part_by_PET_MAD_J_per_m2": 2.44, "given_back_as_sides_relax_J_per_m2": {"film": 0.49, "ceramic": 0.27}, "contact_angle_degrees": 0, "metal_surface_energy_J_per_m2": 0.66, "ceramic_surface_energy_mean_of_both_faces_J_per_m2": 3.3, "first_layer_above_highest_ceramic_atom_angstrom": 1.48, "first_layer_to_nearest_ceramic_atom": {"Mg–Ti": {"least_angstrom": 2.79, "mean_angstrom": 2.93, "film_atoms": 13, "film_atoms_near_the_least": 13, "near_means_within_angstrom": 0.35}, "Mg–B": {"least_angstrom": 2.39, "mean_angstrom": 2.49, "film_atoms": 13, "film_atoms_near_the_least": 13, "near_means_within_angstrom": 0.35}}, "in_the_top_angstrom_of_a_cell_of_the_bare_face": "1 Ti and 3 B", "area_angstrom2": 115.7, "film_principal_strains": [0.046, -0.0305], "angle_as_laid_between_film_shortest_in_plane_bond_and_face_shortest_repeat_degrees": 10.1, "k_mesh": [3, 2, 1], "crystals": ["TiB is indexed in Pnma, with a = 6.091 Å, b = 3.044 Å, c = 4.550 Å, as DFT relaxed it. It started from the Crystallography Open Database's entry 9008946, which PET-MAD relaxed first."], "structure_relaxed_by_PET_MAD": {"cell_angstrom": [[-7.603, 3.044, 0.0], [-7.603, -12.177, 0.0], [0.0, 0.0, 30.393]], "elements": ["Ti", "Ti", "Ti", "Ti", "Ti", "Ti", "Ti", "Ti", "Ti", "Ti", "Ti", "Ti", "Ti", "Ti", "Ti", "B", "B", "B", "B", "B", "B", "B", "B", "B", "B", "B", "B", "B", "B", "B", "B", "B", "B", "B", "B", "Ti", "Ti", "Ti", "Ti", "Ti", "Ti", "Ti", "Ti", "Ti", "Ti", "Ti", "Ti", "Ti", "Ti", "Ti", "Ti", "Ti", "Ti", "Ti", "Ti", "B", "B", "B", "B", "B", "B", "B", "B", "B", "B", "B", "B", "B", "B", "B", "B", "B", "B", "B", "B", "Ti", "Ti", "Ti", "Ti", "Ti", "Ti", "Ti", "Ti", "Ti", "Ti", "Ti", "Ti", "Ti", "Ti", "Ti", "Ti", "Ti", "Ti", "Ti", "Ti", "B", "B", "B", "B", "B", "B", "B", "B", "B", "B", "B", "B", "B", "B", "B", "B", "B", "B", "B", "B", "Ti", "Ti", "Ti", "Ti", "Ti", "Mg", "Mg", "Mg", "Mg", "Mg", "Mg", "Mg", "Mg", "Mg", "Mg", "Mg", "Mg", "Mg", "Mg", "Mg", "Mg", "Mg", "Mg", "Mg", "Mg", "Mg", "Mg", "Mg", "Mg", "Mg", "Mg", "Mg", "Mg", "Mg", "Mg", "Mg", "Mg", "Mg", "Mg", "Mg", "Mg", "Mg", "Mg", "Mg", "Mg", "Mg", "Mg", "Mg", "Mg", "Mg", "Mg", "Mg", "Mg", "Mg", "Mg", "Mg", "Mg"], "positions_angstrom": [[-10.372, -6.85, 5.5], [-10.372, -3.806, 5.5], [-2.769, -3.806, 5.5], [-10.372, -9.894, 5.5], [-2.769, -0.762, 5.5], [-8.038, -8.373, 5.898], [-8.038, -5.328, 5.898], [-8.038, -2.284, 5.898], [-8.038, -11.417, 5.898], [-8.038, 0.76, 5.898], [-12.524, -8.373, 6.732], [-12.524, -5.328, 6.732], [-4.921, -5.328, 6.732], [-4.921, 0.76, 6.732], [-4.921, -2.284, 6.732], [-6.701, -9.895, 7.024], [-6.701, -6.85, 7.024], [-6.701, -3.806, 7.024], [-6.701, 2.282, 7.024], [-6.701, -0.762, 7.024], [-10.192, -8.373, 7.208], [-10.192, -5.328, 7.208], [-10.192, -2.284, 7.208], [-2.59, 0.76, 7.208], [-2.59, -2.284, 7.208], [-11.029, -6.85, 7.711], [-11.029, -3.806, 7.711], [-3.426, -3.806, 7.711], [-11.029, -9.895, 7.711], [-3.426, -0.762, 7.711], [-14.543, -8.373, 7.935], [-6.94, -8.373, 7.935], [-6.94, -5.328, 7.935], [-6.94, 0.76, 7.935], [-6.94, -2.284, 7.935], [-8.71, -6.85, 8.189], [-8.71, -3.806, 8.189], [-8.71, -0.762, 8.189], [-8.71, -9.895, 8.189], [-1.108, -0.762, 8.189], [-13.153, -6.85, 9.075], [-5.55, -6.85, 9.075], [-5.55, -3.806, 9.075], [-13.153, -9.894, 9.075], [-5.55, -0.761, 9.075], [-10.775, -8.372, 9.488], [-10.775, -5.328, 9.488], [-10.775, -2.284, 9.488], [-3.172, 0.761, 9.488], [-3.172, -2.284, 9.488], [-7.636, -8.372, 10.375], [-7.636, -5.327, 10.375], [-7.636, -2.283, 10.375], [-7.636, -11.416, 10.375], [-7.636, 0.761, 10.375], [-9.408, -6.848, 10.637], [-9.407, -3.804, 10.639], [-9.406, -0.761, 10.638], [-9.408, -9.894, 10.634], [-1.803, -0.762, 10.636], [-12.908, -8.373, 10.849], [-5.305, -8.372, 10.848], [-5.306, -5.326, 10.848], [-5.305, 0.76, 10.849], [-5.306, -2.283, 10.848], [-13.742, -6.85, 11.352], [-6.14, -6.848, 11.351], [-6.14, -3.803, 11.35], [-6.139, 2.282, 11.353], [-6.14, -0.761, 11.351], [-9.659, -8.372, 11.583], [-9.659, -5.325, 11.586], [-9.657, -2.281, 11.588], [-2.054, 0.758, 11.583], [-2.054, -2.285, 11.587], [-11.421, -6.851, 11.855], [-11.422, -3.804, 11.853], [-3.817, -3.805, 11.849], [-11.42, -9.897, 11.852], [-3.817, -0.763, 11.848], [-8.312, -6.846, 12.726], [-8.31, -3.797, 12.736], [-8.309, -0.762, 12.741], [-8.307, -9.897, 12.719], [-0.7, -0.77, 12.726], [-13.518, -8.381, 13.112], [-5.918, -8.37, 13.105], [-5.92, -5.321, 13.108], [-5.921, 0.751, 13.112], [-5.924, -2.276, 13.108], [-10.376, -8.381, 14.076], [-10.376, -5.321, 14.072], [-10.367, -2.274, 14.071], [-2.766, 0.749, 14.078], [-2.761, -2.283, 14.073], [-12.133, -6.849, 14.305], [-4.529, -6.838, 14.3], [-4.524, -3.797, 14.284], [-12.129, -9.901, 14.305], [-4.526, -0.763, 14.287], [-8.07, -8.372, 14.517], [-8.07, -5.32, 14.535], [-8.059, -2.273, 14.572], [-8.049, -11.427, 14.509], [-8.046, 0.748, 14.559], [-8.849, -6.853, 14.977], [-8.843, -3.801, 14.998], [-8.833, -0.759, 15.013], [-8.837, -9.906, 14.959], [-1.223, -0.771, 14.974], [-12.431, -8.378, 15.163], [-12.434, -5.314, 15.151], [-4.822, -5.307, 15.152], [-4.823, 0.749, 15.132], [-4.819, -2.281, 15.123], [-6.566, -9.885, 15.377], [-6.568, -6.836, 15.38], [-6.548, -3.782, 15.391], [-6.545, 2.264, 15.409], [-6.52, -0.762, 15.475], [-8.65, -8.474, 16.914], [-11.248, -9.976, 16.639], [-5.786, -5.161, 17.704], [-8.612, -5.39, 16.957], [-11.136, -6.856, 16.564], [-13.481, -8.279, 17.707], [-1.07, 0.696, 16.878], [-3.671, -0.811, 16.634], [-8.505, -2.327, 17.019], [-11.094, -3.773, 16.559], [-5.814, -8.228, 17.713], [-8.528, 0.766, 16.988], [-3.501, -3.754, 16.558], [-8.4, -7.319, 19.683], [-11.327, -8.547, 19.661], [-5.117, -2.802, 19.475], [-7.946, -4.06, 19.711], [-10.813, -5.346, 19.493], [-13.838, -6.613, 20.068], [-9.161, -10.64, 19.706], [-4.559, 0.457, 19.459], [-7.488, -0.799, 19.541], [-10.449, -1.994, 19.488], [-5.529, -6.432, 20.102], [-14.615, -9.874, 19.775], [-2.312, -1.716, 19.62], [-9.582, -8.95, 22.33], [-12.507, -10.121, 22.33], [-6.073, -4.501, 22.33], [-8.998, -5.672, 22.33], [-11.922, -6.842, 22.33], [-14.846, -8.013, 22.33], [-2.564, -0.051, 22.33], [-5.489, -1.222, 22.33], [-8.413, -2.393, 22.33], [-11.337, -3.564, 22.33], [-6.658, -7.779, 22.33], [-7.828, 0.885, 22.33], [-3.149, -3.33, 22.33], [-8.413, -7.467, 24.893], [-11.337, -8.638, 24.893], [-4.904, -3.018, 24.893], [-7.828, -4.188, 24.893], [-10.752, -5.359, 24.893], [-13.676, -6.53, 24.893], [-8.998, -10.745, 24.893], [-4.319, 0.261, 24.893], [-7.243, -0.91, 24.893], [-10.167, -2.081, 24.893], [-5.489, -6.296, 24.893], [-14.261, -9.809, 24.893], [-1.98, -1.847, 24.893]]}, "structure_relaxed_by_DFT": {"cell_angstrom": [[-7.603, 3.044, 0.0], [-7.603, -12.177, 0.0], [0.0, 0.0, 30.393]], "elements": ["Ti", "Ti", "Ti", "Ti", "Ti", "Ti", "Ti", "Ti", "Ti", "Ti", "Ti", "Ti", "Ti", "Ti", "Ti", "B", "B", "B", "B", "B", "B", "B", "B", "B", "B", "B", "B", "B", "B", "B", "B", "B", "B", "B", "B", "Ti", "Ti", "Ti", "Ti", "Ti", "Ti", "Ti", "Ti", "Ti", "Ti", "Ti", "Ti", "Ti", "Ti", "Ti", "Ti", "Ti", "Ti", "Ti", "Ti", "B", "B", "B", "B", "B", "B", "B", "B", "B", "B", "B", "B", "B", "B", "B", "B", "B", "B", "B", "B", "Ti", "Ti", "Ti", "Ti", "Ti", "Ti", "Ti", "Ti", "Ti", "Ti", "Ti", "Ti", "Ti", "Ti", "Ti", "Ti", "Ti", "Ti", "Ti", "Ti", "B", "B", "B", "B", "B", "B", "B", "B", "B", "B", "B", "B", "B", "B", "B", "B", "B", "B", "B", "B", "Ti", "Ti", "Ti", "Ti", "Ti", "Mg", "Mg", "Mg", "Mg", "Mg", "Mg", "Mg", "Mg", "Mg", "Mg", "Mg", "Mg", "Mg", "Mg", "Mg", "Mg", "Mg", "Mg", "Mg", "Mg", "Mg", "Mg", "Mg", "Mg", "Mg", "Mg", "Mg", "Mg", "Mg", "Mg", "Mg", "Mg", "Mg", "Mg", "Mg", "Mg", "Mg", "Mg", "Mg", "Mg", "Mg", "Mg", "Mg", "Mg", "Mg", "Mg", "Mg", "Mg", "Mg", "Mg", "Mg", "Mg"], "positions_angstrom": [[-10.372, -6.85, 5.5], [-10.372, -3.806, 5.5], [-2.769, -3.806, 5.5], [-10.372, -9.894, 5.5], [-2.769, -0.762, 5.5], [-8.038, -8.373, 5.898], [-8.038, -5.328, 5.898], [-8.038, -2.284, 5.898], [-8.038, -11.417, 5.898], [-8.038, 0.76, 5.898], [-12.524, -8.373, 6.732], [-12.524, -5.328, 6.732], [-4.921, -5.328, 6.732], [-4.921, 0.76, 6.732], [-4.921, -2.284, 6.732], [-6.701, -9.895, 7.024], [-6.701, -6.85, 7.024], [-6.701, -3.806, 7.024], [-6.701, 2.282, 7.024], [-6.701, -0.762, 7.024], [-10.192, -8.373, 7.208], [-10.192, -5.328, 7.208], [-10.192, -2.284, 7.208], [-2.59, 0.76, 7.208], [-2.59, -2.284, 7.208], [-11.029, -6.85, 7.711], [-11.029, -3.806, 7.711], [-3.426, -3.806, 7.711], [-11.029, -9.895, 7.711], [-3.426, -0.762, 7.711], [-14.543, -8.373, 7.935], [-6.94, -8.373, 7.935], [-6.94, -5.328, 7.935], [-6.94, 0.76, 7.935], [-6.94, -2.284, 7.935], [-8.71, -6.85, 8.189], [-8.71, -3.806, 8.189], [-8.71, -0.762, 8.189], [-8.71, -9.895, 8.189], [-1.108, -0.762, 8.189], [-13.153, -6.85, 9.075], [-5.55, -6.85, 9.075], [-5.55, -3.806, 9.075], [-13.153, -9.894, 9.075], [-5.55, -0.761, 9.075], [-10.775, -8.372, 9.488], [-10.775, -5.328, 9.488], [-10.775, -2.284, 9.488], [-3.172, 0.761, 9.488], [-3.172, -2.284, 9.488], [-7.636, -8.372, 10.375], [-7.636, -5.327, 10.375], [-7.636, -2.283, 10.375], [-7.636, -11.416, 10.375], [-7.636, 0.761, 10.375], [-9.413, -6.848, 10.647], [-9.412, -3.804, 10.649], [-9.409, -0.761, 10.651], [-9.412, -9.894, 10.646], [-1.806, -0.762, 10.647], [-12.911, -8.371, 10.84], [-5.309, -8.37, 10.841], [-5.309, -5.326, 10.839], [-5.309, 0.762, 10.84], [-5.309, -2.283, 10.838], [-13.745, -6.849, 11.343], [-6.144, -6.847, 11.341], [-6.144, -3.804, 11.339], [-6.142, 2.283, 11.342], [-6.142, -0.76, 11.339], [-9.661, -8.371, 11.592], [-9.661, -5.324, 11.594], [-9.657, -2.28, 11.596], [-2.055, 0.759, 11.593], [-2.053, -2.285, 11.595], [-11.422, -6.849, 11.862], [-11.422, -3.801, 11.862], [-3.819, -3.805, 11.856], [-11.421, -9.894, 11.858], [-3.817, -0.762, 11.854], [-8.301, -6.844, 12.72], [-8.296, -3.796, 12.73], [-8.291, -0.76, 12.736], [-8.299, -9.896, 12.717], [-0.69, -0.769, 12.726], [-13.526, -8.374, 13.108], [-5.929, -8.366, 13.104], [-5.927, -5.32, 13.105], [-5.917, 0.76, 13.107], [-5.919, -2.278, 13.103], [-10.364, -8.376, 14.03], [-10.363, -5.315, 14.031], [-10.354, -2.272, 14.035], [-2.756, 0.751, 14.031], [-2.75, -2.282, 14.033], [-12.129, -6.847, 14.283], [-4.525, -6.835, 14.282], [-4.519, -3.797, 14.266], [-12.124, -9.899, 14.281], [-4.521, -0.762, 14.26], [-8.052, -8.37, 14.516], [-8.049, -5.318, 14.528], [-8.031, -2.273, 14.562], [-8.032, -11.425, 14.515], [-8.021, 0.753, 14.558], [-8.842, -6.849, 14.959], [-8.826, -3.796, 14.977], [-8.814, -0.756, 14.992], [-8.828, -9.905, 14.953], [-1.208, -0.77, 14.968], [-12.4, -8.376, 15.149], [-12.402, -5.314, 15.134], [-4.801, -5.307, 15.14], [-4.787, 0.748, 15.113], [-4.788, -2.279, 15.101], [-6.547, -9.887, 15.364], [-6.551, -6.835, 15.371], [-6.53, -3.782, 15.392], [-6.522, 2.267, 15.41], [-6.501, -0.766, 15.457], [-8.609, -8.458, 16.892], [-11.162, -9.967, 16.556], [-5.712, -5.195, 17.659], [-8.58, -5.373, 16.93], [-11.069, -6.848, 16.478], [-13.361, -8.272, 17.651], [-0.997, 0.695, 16.872], [-3.611, -0.8, 16.575], [-8.498, -2.308, 16.99], [-11.048, -3.769, 16.489], [-5.724, -8.247, 17.662], [-8.505, 0.76, 16.964], [-3.468, -3.74, 16.5], [-8.368, -7.335, 19.683], [-11.286, -8.547, 19.66], [-5.067, -2.818, 19.416], [-7.9, -4.073, 19.675], [-10.77, -5.35, 19.499], [-13.824, -6.63, 20.004], [-9.146, -10.659, 19.715], [-4.492, 0.454, 19.468], [-7.441, -0.814, 19.542], [-10.416, -2.008, 19.49], [-5.498, -6.468, 20.049], [-14.581, -9.874, 19.669], [-2.274, -1.745, 19.626], [-9.588, -8.958, 22.259], [-12.512, -10.128, 22.259], [-6.079, -4.508, 22.259], [-9.003, -5.679, 22.259], [-11.927, -6.85, 22.259], [-14.852, -8.021, 22.259], [-2.57, -0.059, 22.259], [-5.494, -1.23, 22.259], [-8.418, -2.401, 22.259], [-11.343, -3.572, 22.259], [-6.664, -7.787, 22.259], [-7.834, 0.878, 22.259], [-3.155, -3.337, 22.259], [-8.418, -7.474, 24.822], [-11.343, -8.645, 24.822], [-4.909, -3.025, 24.822], [-7.834, -4.196, 24.822], [-10.758, -5.367, 24.822], [-13.682, -6.538, 24.822], [-9.003, -10.753, 24.822], [-4.324, 0.253, 24.822], [-7.249, -0.918, 24.822], [-10.173, -2.088, 24.822], [-5.494, -6.304, 24.822], [-14.267, -9.816, 24.822], [-1.985, -1.854, 24.822]]}, "work_of_adhesion_is_capped": "The calculated work to part is larger than the metal's own work of cohesion, so the work of adhesion is the latter. The work to part is the interface's, and a margin of under about 0.1 J/m² doesn't settle which would break first.", "notes_on_the_results": {"warnings": ["The first layer's atoms have moved sideways against one another by 0.8 Å in rms, so that layer has turned or rearranged under the rest of the film, and the results are for that structure. In PET-MAD this placing takes 2.44 J/m² to part, against a median of 2.44 for all 16."]}, "run_times": ["search of a film's placings with PET-MAD (172 atoms): 208 s on 16 vCPUs (AMD EPYC).", "r²SCAN+rVV10 relaxation of a slab, 5 runs (52 to 172 atoms): 26 to 530 s each on 16 vCPUs (AMD EPYC, Intel Xeon)."]}